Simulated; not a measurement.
{"property": "the formation energy and dipole of a step, from a vicinal face", "crystal": "fcc Pt", "terrace": "(111)", "step": "the B step (close-packed, with a triangular microfacet)", "vicinal_face": "(553)", "PBEsol_sizes_ang": {"terraces' width": 10.39, "step's period": 2.77, "step's height": 2.26}, "series": ["The B step (close-packed, with a triangular microfacet) on Pt(111), by the terraces' width", "The B step (close-packed, with a triangular microfacet) between (111) terraces, on the (553) faces of fcc crystals, by the crystal"], "method": "Plane-wave PAW DFT in VASP 6.6.1, in r²SCAN+rVV10, PBEsol, RPBE and LDA, with the dataset Pt (made for PBE), a cutoff of 400 eV and 0.3 eV of first-order Methfessel–Paxton smearing, from which the energies are extrapolated to none. In rVV10, b is 11.95. PBEsol relaxed the atoms, keeping their symmetry, until no force passed 0.007 eV/Å, with rough real-space projectors and 28 k-points in the whole zone. Each method's energy is a single point on that structure, stretched to the method's own bulk lattice, on 135 k-points in PBEsol and as dense a mesh in the others. Each slab's energy includes a small correction for the truncation of its Ewald sum. The runs have no spin. There is no spin–orbit, zero-point or thermal term. No reconstruction was tried, though some real faces and edges have one.", "definitions": "A vicinal face is a regular staircase of terraces and steps, each one layer high. The step's energy is the face's energy less that of its terraces, for each period or length of step, so it includes the steps' interaction at this spacing. The terraces' part is read from a straight line through the energies of relaxed flat slabs of 4 to 11 layers, whose single points have 1600 k-points, at as many Pt atoms for the area projected on the terrace. That fit, and the mean that gives the terrace's work function, weight the thicker slabs more. The dipole is the fall in the work function from the flat terrace's, times the face's area for each period of step and the vacuum's permittivity, and is positive with its positive end outward. Each slab was cut from the bulk crystal with a centre of inversion, so that its two faces are alike, and no atom is held. Lengths are in Å, and atoms are listed from the outermost in. Neighbours are those within 3.32 Å as cut. An atom's move and the mean change in its distances to them are from the slab as cut. Its d centre is the mean energy of its filled d states, relative to the Fermi level.", "known_errors": "This method missed our check against 13 measured step energies, some of which are free energies at high temperature. r²SCAN+rVV10's median error was 17% (PBEsol 11%, LDA 14%, RPBE 41%), within our mark of 20%, but only 61% of clearly different pairs came in the right order, where we asked for 80%. Its eight values on Cu, Ag, Pt and Pb were all within 20%, and two on TiN(100) within 31%. On Nb(110) it was five times the measured value, whose surface probably held oxygen. Its dipoles were 28% under the measured one on Cu(111), and 76% under on Pt(111). In PBEsol tests, steps' energies on Cu(111), Cu(100), Ru(0001), Mo(110) and Ir(111) stayed within ±1.5% in slabs 16 to 24 Å thick. Al's were up to 17% higher at 18 Å than at 24 Å with a denser k-mesh and wider smearing, and their dipoles were up to 3.5 times as large, or of the other sign. From 24 to 36 Å, four of Al's then stayed within ±3%, though their dipoles still moved by 10 to 28%. One on Ir(110) varied by ±9% from 18 to 30 Å, one on Pb(100) by ±10% from 18 to 24 Å, and one on Pb(111) by ±13% from 18 to 36 Å. On wide terraces of Cu and Ag, a k-mesh 1.7 times as dense each way moved them by 1 to 3%. Relaxing in each method moved those on Cu, Ru, Mo and TiN(100) by at most 0.5%. None of 13 steps found a lower structure when shaken in a cell twice as long.", "step_energy_meV_per_period": {"r²SCAN+rVV10": 303, "PBEsol": 328, "RPBE": 203, "LDA": 354}, "step_energy_meV_per_ang": {"r²SCAN+rVV10": 108.8, "PBEsol": 118.4, "RPBE": 72.0, "LDA": 128.2}, "agreement": "The methods agree on its sign, and their range is 51% of their mean.", "changes_in_PBEsol's_energy_per_period_in_numerical_checks": {"a slab about 13 Å thick in place of 18": "-12 meV (4%)", "a k-mesh about 1.25 times as coarse each way": "-2 meV (1%)", "the two flat slabs of the nearest thicknesses in place of the line through all": "-7 meV (2%)"}, "trial_with_spin": "In r²SCAN+rVV10, on the relaxation's k-mesh and begun with 1 μB on each transition-metal atom, the thinner slab kept no moment over 0.05 μB.", "vicinal_face's_surface_energy_J_per_m2": {"r²SCAN+rVV10": 2.142, "PBEsol": 1.974, "RPBE": 1.352, "LDA": 2.141}, "vicinal_face's_work_function_eV": {"r²SCAN+rVV10": 5.6, "PBEsol": 5.6, "RPBE": 5.35, "LDA": 5.85}, "step_dipole_debye_per_period": {"r²SCAN+rVV10": 0.181, "PBEsol": 0.173, "RPBE": 0.157, "LDA": 0.17}, "change_in_PBEsol's_dipole_on_the_thinner_slab": "+0.019 debye (11%)", "in_PBEsol": {"missing_neighbours_per_period_beyond_the_terraces'": 2.0, "estimate_from_the_terrace's_energy_and_square_roots_of_neighbour_counts_meV_per_period": 570, "fall_in_the_step's_energy_by_relaxation_meV_per_period": 292, "slab": {"face": "(553)", "atoms": {"Pt": 34}, "thickness_in_the_terrace's_layers": 7.8, "cell_ang": [[2.769, 0.0, 0.0], [1.385, 10.636, 0.0], [0.0, 0.0, 28.8]], "upper_face's_atoms_that_lack_neighbours": ["Pt at 2.08 6.58 22.63; 7 neighbours; moved by +0.00 -0.18 -0.18; bonds -2.4%; d centre -2.64 eV", "Pt at 0.69 4.32 22.24; 9 neighbours; moved by +0.00 -0.10 -0.06; bonds -0.8%; d centre -2.82 eV", "Pt at 2.08 2.07 21.79; 9 neighbours; moved by +0.00 +0.00 +0.00; bonds -1.0%; d centre -2.88 eV", "Pt at 2.08 10.45 21.36; 9 neighbours; moved by +0.00 +0.09 +0.07; bonds -0.8%; d centre -2.80 eV", "Pt at 3.46 8.16 20.94; 11 neighbours; moved by +0.00 +0.14 +0.16; bonds +0.8%; d centre -3.06 eV"]}}, "terrace's_surface_energy_J_per_m2": {"r²SCAN+rVV10": 2.025, "PBEsol": 1.837, "RPBE": 1.275, "LDA": 1.993}, "terrace's_work_function_eV": {"r²SCAN+rVV10": 5.83, "PBEsol": 5.82, "RPBE": 5.54, "LDA": 6.07}, "bulk_lattices_ang": {"r²SCAN+rVV10": {"a": 3.935}, "PBEsol": {"a": 3.917}, "RPBE": {"a": 3.991}, "LDA": {"a": 3.902}}, "run_times": ["r²SCAN+rVV10 fit of a bulk lattice, in VASP (1 atoms): 153 s on 16 vCPUs (AMD EPYC).", "PBEsol fit of a bulk lattice, in VASP (1 atoms): 38 s on 16 vCPUs (AMD EPYC).", "RPBE fit of a bulk lattice, in VASP (1 atoms): 43 s on 16 vCPUs (AMD EPYC).", "LDA fit of a bulk lattice, in VASP (1 atoms): 37 s on 16 vCPUs (AMD EPYC).", "PBEsol relaxation of a slab, in VASP (34 atoms): 413 s on 32 vCPUs (AMD EPYC).", "r²SCAN+rVV10 single point of a slab, in VASP (34 atoms): 1,517 s on 32 vCPUs (AMD EPYC).", "PBEsol relaxation of a slab, in VASP, 9 runs (4 to 25 atoms): 54 to 510 s each on 16 vCPUs (AMD EPYC, Intel Xeon).", "r²SCAN+rVV10 single point of a slab, in VASP, 9 runs (4 to 25 atoms): 139 to 958 s each on 16 vCPUs (AMD EPYC, Intel Xeon).", "PBEsol single point of a slab, in VASP, 2 runs (34 atoms): 519 to 874 s each on 32 vCPUs (AMD EPYC).", "PBEsol single point of a slab, in VASP, 15 runs (4 to 25 atoms): 28 to 640 s each on 16 vCPUs (AMD EPYC, Intel Xeon).", "RPBE single point of a slab, in VASP (34 atoms): 727 s on 32 vCPUs (AMD EPYC).", "RPBE single point of a slab, in VASP, 9 runs (4 to 11 atoms): 38 to 425 s each on 16 vCPUs (AMD EPYC, Intel Xeon).", "LDA single point of a slab, in VASP (34 atoms): 535 s on 32 vCPUs (Intel Xeon).", "LDA single point of a slab, in VASP, 14 runs (4 to 11 atoms): 36 to 384 s each on 16 vCPUs (AMD EPYC, Intel Xeon)."]}